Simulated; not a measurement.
{"formula": "VMo2Ir3", "space_group": "Pmmm", "property": "plasma frequency and Fermi velocity", "method": {"name": "r²SCAN", "program": "The DFT code and BoltzTraP2 26.3.1", "known_error": "In our tests on 28 metals, its plasma frequencies missed the measured ones by 13% in the median and were mostly too high, most of all in the magnets Fe and FeSn, at 1.7 and 2.6 times the measured."}, "notes": ["BoltzTraP2 interpolated the bands from 7089 irreducible k-points. The sums over the Fermi surface are at 300 K, without spin–orbit coupling. The plasma frequency is Drude's, unscreened. All electrons are taken to have one mean free path λ, which isn't calculated. Correlations that make electrons heavier are left out."], "structure": {"cell": {"a": 2.744, "b": 3.837, "c": 8.211}, "sites": [["V", "1a", 0, 0, 0], ["Mo", "2q", 0, 0, 0.3312], ["Ir", "1h", 0.5, 0.5, 0.5], ["Ir", "2t", 0.5, 0.5, 0.1631]], "relaxed_in": "r²SCAN", "starting_structure": "a calculated one from the Alexandria database"}, "values": {"plasma_frequency_eV": 6.68, "rms_fermi_velocity_1e5_m_per_s": 6.03, "resistivity_times_mean_free_path_1e-16_ohm_m2": 7.21, "lowest_plasma_frequency_eV": 6.59, "highest_plasma_frequency_eV": 6.79, "resistivity_times_mean_free_path_along_best_axis_1e-16_ohm_m2": 6.4, "resistivity_times_mean_free_path_along_worst_axis_1e-16_ohm_m2": 7.76}, "ground_state": {"method": "r²SCAN", "program": "dft", "energy_above_hull_meV_per_atom": 39, "magnetic_order": "none"}, "notes_on_the_results": {"notes": ["The plasma frequency is 6.79 eV along a, 6.66 along b and 6.59 along c, with a root mean square of 6.68. On their own k-mesh, these sums have 0.68 states per eV and atom at the Fermi level.", "The resistivity times λ is 6.40 × 10⁻¹⁶ Ω m² along a, 7.64 along c and 7.76 along b, with a harmonic mean of 7.21."]}, "run_times": {"this_property": ["r²SCAN single point with band energies, 5 runs (6 atoms, 480 k-points): from 16 s (bands at 165 k-points) to 25 s (bands at 320 k-points) on 4 vCPUs (AMD EPYC), summing to 1.8 min.", "r²SCAN single point with band energies, 9 runs (6 atoms, 480 k-points): from 7 s (bands at 392 k-points) to 14 s (bands at 1,417 k-points) on 16 vCPUs (AMD EPYC), summing to 1.9 min.", "BoltzTraP2, band interpolation and Boltzmann transport, 4 runs (6 atoms, 9 bands): from 11 s (165 irreducible k-points) to 58 s (2,628 irreducible k-points) on 4 vCPUs (AMD EPYC), summing to 1.7 min.", "BoltzTraP2, band interpolation and Boltzmann transport (6 atoms, 9 bands, 7,089 irreducible k-points): 4.9 min on 32 vCPUs (AMD EPYC).", "Together these used 3.3 vCPU-hours."]}}